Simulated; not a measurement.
{"formula": "BaYCuFeO5", "space_group": "P4mm", "property": "surface energy and band edges", "of": {"face": "(1 0 3)", "terminations": ["O, with Cu at 0.93 Å, half a plane of O at 1.08 Å and YO at 1.24 Å beneath it as cut", "half a plane of O, with Ba at 0.75 Å, O at 0.89 Å and Fe at 1.54 Å beneath it as cut"]}, "method": {"name": "r²SCAN+U (U = 2.5 eV on Fe) on a slab, with HSE06 for the band edges that are marked so", "program": "dft", "known_error": "We haven't tested such a face's values against measurement."}, "notes": ["Those differ slightly, which adds to the error of any difference between the runs, and can by itself fail a check.", "The slab was started in the crystal's magnetic order, and no other was tried at the face.", "The surface stress is rough: in our test on one face of a metal, it went from 0.8 to 1.9 N/m with the mesh and the thickness.", "The moments are sizes, for each element's outermost atoms, however deep those lie. Each is within a sphere whose radius is about 0.4 of its atom's shortest bond, so a change in that bond at the face changes the value by that alone.", "The cut isn't flat, but goes round some atoms.", "The slab's two sides differ, so its energy and stress are their means, and any pair of numbers is in the order of the terminations.", "With a U, the d or f electrons at a face may have several states, and no other was sought.", "The slab is bare and stoichiometric. A learned potential (PET-OMat) chose its cut and starting positions, from which r²SCAN+U relaxed it, with its middle held. A reconstruction may have been missed.", "The remaining notes are on the crystal's structure and ground state.", "r²SCAN+U can choose the wrong magnetic order, or give one to a crystal that really has none."], "caution": "Some of these results are doubtful; see the notes after them.", "structure": {"cell": {"a": 3.859, "c": 7.779}, "sites": [["Ba", "1a", 0, 0, 0], ["Y", "1a", 0, 0, 0.4674], ["Cu", "1b", 0.5, 0.5, 0.2576], ["Fe", "1b", 0.5, 0.5, 0.7111], ["O", "1b", 0.5, 0.5, 0.949], ["O", "2c", 0.5, 0, 0.2803], ["O", "2c", 0.5, 0, 0.644]], "relaxed_in": "r²SCAN+U (U = 2.5 eV on Fe)", "starting_structure": "a calculated one from the Materials Project", "slab": {"atoms": 144, "thickness_A": 17.2, "surface_cell": {"a": 7.72, "b": 13.95, "gamma": 90.0}}}, "values": {"mean_surface_energy_J_per_m2": 1.05, "ionisation_energy_eV": null, "electron_affinity_eV": null, "mean_tensile_surface_stress_averaged_over_directions_N_per_m": 1.1, "outer_atoms_move_out_from_slab_middle_A": [{"O": -0.4}, {"O": -0.12}], "moment_within_spheres_of_topmost_atoms_μB": [{"Cu": 0.36, "Fe": 3.66}, {"Cu": 0.39, "Fe": 3.68}], "their_moment_within_spheres_in_the_crystal_μB": [{"Cu": 0.51, "Fe": 3.71}, {"Cu": 0.51, "Fe": 3.71}]}, "ground_state": {"method": "r²SCAN+U", "program": "dft", "energy_above_hull_meV_per_atom": 0, "magnetic_order": "antiferromagnetic"}, "notes_on_the_results": {"notes": ["Once relaxed, the slab seems to have an electric field inside, which tilts its levels from one face to the other. So its levels are unreliable, and aren't given as values.", "The slab has no gap. That may be because its faces have states of their own or charge passes between them, but also because its d or f electrons have filled other orbitals than in the crystal, so all its values are doubtful.", "The surface stress isn't converged with thickness: a thinner slab gives 1.3 N/m.", "The cut breaks 16.7 Ba–O (2.76 to 2.91 Å), 5.6 Cu–O (1.94 to 2.40 Å), 3.7 Y–O (2.37 to 2.42 Å) and 1.9 Fe–O (2.00 Å) bonds per nm², besides 5.6 Ba–O (3.38 Å) contacts, for the two new faces together.", "The remaining notes are on the crystal's structure and ground state.", "The crystal has moments on Cu, which has no U, and in our tests on such compounds the gap in r²SCAN+U was typically a third of HSE06's."]}, "run_times": {"this_property": ["The learned potential PET-OMat, first guess at the structure, which DFT may not use (18 atoms): 12 s on 4 vCPUs (AMD EPYC).", "The learned potential PET-OMat, screening and relaxations of candidate slabs, 6 runs: from 53 s (at most 96 atoms, 1 face) to 3.3 min (at most 200 atoms, 4 faces) on 16 vCPUs, summing to 11 min.", "r²SCAN+U single point, 14 runs (spin-polarised): from 72 s (18 atoms, 208 k-points) to 24 min (144 atoms, 12 k-points, cell with vacuum) on 16 vCPUs, summing to 1.7 h.", "r²SCAN+U single point, 4 runs (spin-polarised, cell with vacuum): from 10 min (108 atoms, 49 k-points) to 41 min (144 atoms, 28 k-points) on 32 vCPUs (AMD EPYC), summing to 91 min.", "r²SCAN+U single point, 3 runs (18 atoms, spin-polarised): from 1.7 min (144 k-points) to 3.0 min (160 k-points) on 4 vCPUs (AMD EPYC), summing to 7.3 min.", "r²SCAN+U relaxation in a fixed cell, 3 runs (spin-polarised, cell with vacuum): from 5.7 min (90 atoms, 6 k-points, 7 steps) to 21 min (144 atoms, 15 k-points, 7 steps) on 16 vCPUs (AMD EPYC), summing to 35 min.", "HSE06 single point with band energies (18 atoms, 32 k-points, bands at 2 k-points, spin-polarised): 81 s on 16 vCPUs (AMD EPYC).", "r²SCAN+U single point with band energies, 2 runs (18 atoms, bands at 1 k-point, spin-polarised): 30 s (32 k-points) and 67 s (147 k-points) on 4 vCPUs (AMD EPYC).", "HSE06 single point, with its SCF unconverged (90 atoms, 6 k-points, spin-polarised, cell with vacuum): 54 min on 32 vCPUs (Intel Xeon).", "HSE06 single point (90 atoms, 6 k-points, spin-polarised, cell with vacuum): 6.3 h on 32 vCPUs (Intel Xeon).", "r²SCAN+U single point, 2 runs (spin-polarised, cell with vacuum): 59 min (90 atoms, 49 k-points) and 61 min (144 atoms, 12 k-points) on 32 vCPUs.", "r²SCAN+U single point, 2 runs (spin-polarised, cell with vacuum): 19 min (90 atoms, 16 k-points) and 37 min (54 atoms, 100 k-points) on 16 vCPUs (AMD EPYC).", "Together these used 399 vCPU-hours.", "These runs were for 6 cuts of its faces together."]}}